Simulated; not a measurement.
{"formula": "SrIrSi", "space_group": "P4/nmm", "property": "relaxed structure and formation energy", "method": {"name": "r²SCAN+rVV10", "program": "our DFT code", "known_error": "On layered crystals in our tests, it missed measured formation enthalpies by 0.08 eV per atom and volumes by 1.9% on average. Its competing phases and elements may have used one too. Put on one zero, their energies agreed within 0.13 meV per atom in nine of ten, but about one magnetic run in fifty ended in another state."}, "notes": ["A learned potential took the relaxation's first steps, and DFT finished it. No distortion of lower symmetry was looked for, except any that an order of spins or orbitals brings, so the crystal may be unstable against one.", "The values with spin–orbit coupling rest on a further run, with no atom moved. All the others leave it out. In our tests on six compounds, our DFT code and VASP differed by 0.01 eV per atom on average in the coupling's effect on the formation energy.", "The hull is built from a list of measured and predicted phases of these elements, in the same method. Most of those were relaxed by a learned potential and then loosely by DFT, which in a few left the potential's cell as it was.", "In our tests the cohesive energies of 22 transition metals missed by 0.4 eV per atom on average, and a compound carries its elements' errors in proportion.", "The states at the Fermi level are averaged over about 0.1 eV."], "caution": "Some of these results are doubtful; see the notes after them.", "structure": {"origin_choice": 2, "cell": {"a": 4.087, "c": 8.64}, "sites": [["Sr", "2c", 0.25, 0.25, 0.3083], ["Ir", "2a", 0.75, 0.25, 0], ["Si", "2c", 0.25, 0.25, 0.8571]], "relaxed_in": "r²SCAN+rVV10", "before_relaxation": {"source": "a calculated one from the Open Quantum Materials Database", "space_group": "P4/nmm", "origin_choice": 2, "cell": {"a": 4.125, "c": 8.564}, "sites": [["Sr", "2c", 0.25, 0.25, 0.3105], ["Ir", "2a", 0.75, 0.25, 0], ["Si", "2c", 0.25, 0.25, 0.8532]]}}, "values": {"formation_energy_eV_per_atom": -0.8, "energy_above_hull_meV_per_atom": 0, "cohesive_energy_eV_per_atom": 5.59, "band_gap_eV": 0.0, "states_at_fermi_level_per_eV_per_atom": 0.44, "unenhanced_sommerfeld_coefficient_mJ_per_K2_per_mol_of_atoms": 1.03, "density_g_per_cm3": 7.09, "volume_Å3_per_atom": 24.05, "magnetic_order": "none", "formation_energy_with_spin_orbit_eV_per_atom": -0.782, "band_gap_with_spin_orbit_eV": 0.0, "states_at_fermi_level_with_spin_orbit_per_eV_per_atom": 0.43, "dimensions_of_bonding": 2, "is_polar": false, "nearest_neighbours_Å": {"Ir–Si": 2.39, "Sr–Si": 3.22}, "neighbours": {"Sr": "4 Si at 3.22 Å, 4 Ir at 3.36 Å and 4 Sr at 4.09 Å [1 more Si at 3.90 Å]", "Ir": "4 Si at 2.39 Å, 4 Ir at 2.89 Å and 4 Sr at 3.36 Å", "Si": "4 Ir at 2.39 Å and 4 Sr at 3.22 Å"}, "shortest_distances_of_other_pairs_Å": {"Si–Si": 3.8}, "lowest_mixture_of_other_formulas": [{"formula": "SrIr2Si2", "space_group": "I4/mmm", "share_of_atoms": 0.833, "formation_energy_eV_per_atom": -0.948, "structure_is_by_analogy": true}, {"formula": "Sr", "share_of_atoms": 0.167}], "energy_above_that_mixture_meV_per_atom": -10}, "notes_on_the_results": {"notes": ["The strongest bonds, judged by their lengths, form layers, and the shortest contact between those is Sr–Sr at 4.40 Å.", "The formation energy is relative to fcc Sr (ferromagnetic in r²SCAN+rVV10, unlike the real metal; the moments lower that metal by about 8 meV per Sr atom), fcc Ir and diamond Si.", "Another structure of this formula, one built by analogy with a form of SrPtSi, in space group P2_13, lies 39 meV per atom above the crystal.", "The relaxed crystal is itself among the listed phases, one from OQMD.", "No lower state came from starting with parallel or opposed spins.", "The Sr–Sr contact of 4.40 Å isn't counted as a bond, but is at most 5% longer than the bonds in Sr metal, so the crystal's bonding may well be three-dimensional after all."]}, "run_times": {"relaxation_and_ground_state": ["The learned potential PET-MAD, first guess at the structure, which DFT may not use (6 atoms): 10 s on 4 vCPUs (AMD EPYC).", "Our DFT code, r²SCAN+rVV10 single point, 10 runs: from 7 s (6 atoms, 216 k-points, light settings) to 39 s (12 atoms, 128 k-points, spin-polarised, light settings) on 4 vCPUs (AMD EPYC), summing to 2.8 min.", "Our DFT code, r²SCAN+rVV10 single point, 2 runs (12 atoms, 108 k-points, spin-polarised, light settings): 12 to 16 s each on 16 vCPUs (AMD EPYC).", "Our DFT code, r²SCAN+rVV10 relaxation (6 atoms, 294 k-points, 6 steps): 17 s on 4 vCPUs (AMD EPYC).", "Our DFT code, r²SCAN+rVV10 relaxation (6 atoms, 576 k-points, 6 steps): 10 s on 16 vCPUs (AMD EPYC).", "Our DFT code, r²SCAN+rVV10 single point with band energies (6 atoms, 294 k-points, bands at 160 k-points): 8 s on 16 vCPUs (AMD EPYC).", "Our DFT code, r²SCAN+rVV10 single point with density of states (6 atoms, 128 k-points, 1,024-point k-mesh for the density of states): 16 s on 4 vCPUs (AMD EPYC).", "Our DFT code, r²SCAN+rVV10+SOC single point with density of states (6 atoms, 128 k-points, 1,024-point k-mesh for the density of states): 13 s on 16 vCPUs (AMD EPYC).", "Together these used 30 vCPU-minutes."]}}